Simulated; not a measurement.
{"formula": "Zn3CoAl8O16", "space_group": "P-4m2", "property": "relaxed structure and formation energy", "method": {"name": "r²SCAN+U (U = 2.3 eV on Co)", "program": "dft", "known_error": "On oxides and halides with a U in our tests, it missed measured formation enthalpies by 0.03 eV per atom and volumes by 1% on average. Its competing phases and elements may have used any of our builds. Put on one zero, their energies agreed within 0.13 meV per atom in nine of ten, but about one magnetic run in fifty ended in another state."}, "notes": ["A learned potential took the relaxation's first steps, and DFT finished it. No distortion of lower symmetry was looked for, except any that an order of spins or orbitals brings, so the crystal may be unstable against one.", "The hull is built from a list of measured and predicted phases of these elements, in the same method. Most of those were relaxed by a learned potential and then loosely by DFT, which in a few left the potential's cell as it was.", "The energies of the metals with a U, and of O₂, F₂ and Cl₂, each have a shift that is fitted to measured formation enthalpies.", "A label such as Zn1 counts that element's sites, in the structure's order.", "The formation energy is relative to hcp Zn, Co's fitted energy, fcc Al and O₂'s fitted energy.", "Our list of phases has no other structure of this formula, so none was compared.", "In our tests on oxides, the gap in r²SCAN with a U missed measured ones by 0.5 eV on average, and was about as often too wide as too narrow.", "r²SCAN+U can choose the wrong magnetic order, or give one to a crystal that really has none."], "caution": "Some of these results are doubtful; see the notes after them.", "values": {"formation_energy_eV_per_atom": -2.944, "energy_above_hull_meV_per_atom": 0, "band_gap_eV": 4.2, "density_g_per_cm3": 4.57, "volume_Å3_per_atom": 9.44, "magnetic_order": "antiferromagnetic", "kind_of_order_is_decided_in_this_method": true, "net_moment_μB_per_formula_unit": 0.0, "dimensions_of_bonding": 3, "is_polar": false, "nearest_neighbours_Å": {"Al–O": 1.91, "Zn–O": 1.95, "Co–O": 1.96}, "neighbours": {"Zn1 and Zn2": "4 O at 1.95 Å [ZnO₄ tetrahedron]", "Co": "4 O at 1.96 Å [CoO₄ tetrahedron]", "Al1 and Al2": "6 O at 1.91 to 1.92 Å [AlO₆ octahedron, angles 83 to 97°]", "O1, O2 and O4": "3 Al at 1.91 to 1.92 Å and 1 Zn at 1.95 Å", "O3": "3 Al at 1.91 Å and 1 Co at 1.96 Å"}, "shortest_distances_of_other_pairs_Å": {"Al–Al": 2.86, "Zn–Al": 3.35, "Co–Al": 3.35, "Zn–Zn": 3.5, "Zn–Co": 3.5}, "lowest_mixture_of_other_formulas": [{"formula": "ZnAl2O4", "space_group": "Fd-3m", "share_of_atoms": 0.5, "formation_energy_eV_per_atom": -2.981, "structure_is_from": "the Materials Project"}, {"formula": "ZnCoAl4O8", "space_group": "F-43m", "share_of_atoms": 0.5, "formation_energy_eV_per_atom": -2.907, "structure_is_by_analogy": true}], "energy_above_that_mixture_meV_per_atom": 0}, "structure": {"cell": {"a": 5.718, "c": 8.086}, "sites": [["Zn", "1a", 0, 0, 0], ["Zn", "2g", 0, 0.5, 0.2498], ["Co", "1c", 0.5, 0.5, 0.5], ["Al", "4j", 0.25, 0, 0.3746], ["Al", "4k", 0.2497, 0.5, 0.8753], ["O", "4j", 0.2218, 0, 0.6108], ["O", "4j", 0.2781, 0, 0.1386], ["O", "4k", 0.2206, 0.5, 0.6402], ["O", "4k", 0.2784, 0.5, 0.1109]], "relaxed_in": "r²SCAN+U (U = 2.3 eV on Co)", "before_relaxation": {"source": "a calculated one from the Alexandria database", "space_group": "P-4m2", "cell": {"a": 5.783, "c": 8.18}, "sites": [["Zn", "1a", 0, 0, 0], ["Zn", "2g", 0, 0.5, 0.2499], ["Co", "1c", 0.5, 0.5, 0.5], ["Al", "4j", 0.2501, 0, 0.3749], ["Al", "4k", 0.2499, 0.5, 0.875], ["O", "4j", 0.2211, 0, 0.6105], ["O", "4j", 0.2789, 0, 0.1393], ["O", "4k", 0.221, 0.5, 0.6397], ["O", "4k", 0.279, 0.5, 0.1105]]}}, "notes_on_the_results": {"notes": ["Through its 4 O, each Zn shares corners with 12 Al. Through its 4 O, Co shares corners with 12 Al. Through its 6 O, Al1 shares edges with 6 Al, and corners with 4 Zn and 2 Co. Through its 6 O, Al2 shares edges with 6 Al, and corners with 5 Zn and 1 Co.", "The relaxed crystal is itself among the listed phases, one from Alexandria.", "Occupations of the d shells' natural orbitals, out of 1 for each spin, with U = 2.3 eV on Co: Co, majority 1.00 × 2, 0.99 × 3 and minority 1.00 × 2, 0.09 × 3.", "The electrons with a U may settle in several states, and this is the lowest that a search found in this cell.", "Whether the band gap is direct is left open, since the calculated cell, of 56 atoms, is nearly 4 copies of a smaller one, whose bands it folds together."]}, "run_times": {"relaxation_and_ground_state": ["The learned potential PET-OMat, first guess at the structure, which DFT may not use (28 atoms): 13 s on 4 vCPUs (AMD EPYC).", "r²SCAN+U single point, 9 runs (spin-polarised): from 12 s (28 atoms, 32 k-points, light settings) to 33 s (56 atoms, 16 k-points, light settings) on 4 vCPUs (AMD EPYC), summing to 3.2 min.", "r²SCAN+U single point, 5 runs (spin-polarised): from 14 s (56 atoms, 16 k-points, light settings) to 25 s (56 atoms, 75 k-points) on 16 vCPUs (AMD EPYC), summing to 92 s.", "r²SCAN+U search for the lowest filling of the orbitals, 2 runs (spin-polarised, light settings): 29 s (56 atoms, 9 k-points) and 30 s (28 atoms, 8 k-points) on 4 vCPUs (AMD EPYC).", "r²SCAN+U relaxation (28 atoms, 36 k-points, spin-polarised, 5 steps): 17 s on 16 vCPUs (AMD EPYC).", "r²SCAN+U single point (28 atoms, 36 k-points, light settings): 9 s on 4 vCPUs (AMD EPYC).", "r²SCAN+U single point (28 atoms, 36 k-points, light settings): 20 s on 16 vCPUs (AMD EPYC).", "r²SCAN+U single point with band energies, 2 runs (56 atoms, 75 k-points, spin-polarised): 38 s (bands at 14 k-points) and 81 s (bands at 38 k-points) on 16 vCPUs (AMD EPYC).", "Together these used 84 vCPU-minutes."]}}